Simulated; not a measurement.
{"formula": "BaCu4As3", "space_group": "P4/mmm", "property": "plasma frequency and Fermi velocity", "method": {"name": "r²SCAN", "program": "The DFT code and BoltzTraP2 26.3.1", "known_error": "In our tests on 28 metals, its plasma frequencies missed the measured ones by 13% in the median and were mostly too high, most of all in the magnets Fe and FeSn, at 1.7 and 2.6 times the measured."}, "notes": ["BoltzTraP2 interpolated the bands from 846 irreducible k-points. The sums over the Fermi surface are at 300 K, without spin–orbit coupling. The plasma frequency is Drude's, unscreened. All electrons are taken to have one mean free path λ, which isn't calculated. Correlations that make electrons heavier are left out."], "values": {"plasma_frequency_eV": 4.35, "rms_fermi_velocity_1e5_m_per_s": 5.86, "resistivity_times_mean_free_path_1e-16_ohm_m2": 15.6, "lowest_plasma_frequency_eV": 3.25, "highest_plasma_frequency_eV": 4.81, "resistivity_times_mean_free_path_along_best_axis_1e-16_ohm_m2": 13.0, "resistivity_times_mean_free_path_along_worst_axis_1e-16_ohm_m2": 25.7}, "structure": {"cell": {"a": 4.097, "c": 8.983}, "sites": [["Ba", "1a", 0, 0, 0], ["Cu", "4i", 0, 0.5, 0.3438], ["As", "1b", 0, 0, 0.5], ["As", "2h", 0.5, 0.5, 0.2029]], "relaxed_in": "r²SCAN", "starting_structure": "a calculated one from the Alexandria database"}, "ground_state": {"method": "r²SCAN", "program": "dft", "energy_above_hull_meV_per_atom": 28, "magnetic_order": "none"}, "notes_on_the_results": {"notes": ["The plasma frequency is 4.81 eV in the ab plane and 3.25 along c, with a root mean square of 4.35. On their own k-mesh, these sums have 0.40 states per eV and atom at the Fermi level.", "The resistivity times λ is 13.0 × 10⁻¹⁶ Ω m² in the ab plane and 25.7 along c, with a harmonic mean of 15.6."]}, "run_times": {"this_property": ["r²SCAN single point with band energies, 2 runs (8 atoms, 294 k-points): 15 s (bands at 60 k-points) and 23 s (bands at 135 k-points) on 4 vCPUs (AMD EPYC).", "r²SCAN single point with band energies, 5 runs (8 atoms, 294 k-points): from 9 s (bands at 324 k-points) to 18 s (bands at 320 k-points) on 16 vCPUs (AMD EPYC), summing to 73 s.", "BoltzTraP2, band interpolation and Boltzmann transport, 4 runs (8 atoms): from 4 s (5 bands, 60 irreducible k-points) to 7 s (6 bands, 846 irreducible k-points) on 4 vCPUs (AMD EPYC), summing to 20 s.", "Together these used 23 vCPU-minutes."]}}